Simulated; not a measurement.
{"formula": "LaWN3", "space_group": "P4mm", "property": "optical response and colour of a metal", "method": {"name": "r²SCAN", "program": "dft", "known_error": "In our tests on 21 metals, its reflectance near 633 nm missed the measured one by 4 percentage points in the median, but by 19 to 28 in copper, TiN and AuAl₂, and in an earlier test by 38 in VN."}, "notes": ["The spectrum is that of independent particles, without local fields or spin–orbit coupling. The free electrons' damping isn't calculated, but taken as 0.1 eV. The transitions between bands are smeared by 0.1 eV, and their lifetimes, which would smooth peaks and dips, are left out.", "A reflectance is a flat surface's at normal incidence, and the colour is that of its mirror reflection in daylight. They and ε are means over polarisations. The film is free-standing and has that mean ε, and the sunlight is AM1.5G. The sphere is far smaller than the wavelength, and a value for a range is a mean over photon energy.", "r²SCAN misplaces the f levels of La, so the transitions from or to them are unreliable."], "caution": "Some of these results are doubtful; see the notes after them.", "values": {"unscreened_plasma_energy_of_free_electrons_eV": null, "polarisation_of_plasmon_and_onset": "none, as they are those of the mean ε", "lowest_plasmon_eV": null, "interband_onset_eV": 0.34, "reflectance_percent": {"450 nm": 35, "550 nm": 31, "633 nm": 29, "650 nm": 29}, "permittivity_at_633_nm": {"ε1": 10, "ε2": 2.9}, "interband_ε2": {"0.5 eV": 3.1, "0.75 eV": 3.9, "1 eV": 4.7, "1.25 eV": 4.7, "1.5 eV": 3.8, "2 eV": 2.8, "3 eV": 6.2, "5 eV": 7.6}, "colour_CIELAB": {"L*": 62, "a*": 0, "b*": -5, "C*": 5}, "sunlight_absorbed_by_an_opaque_piece_percent": 69, "daylight_through_a_10_nm_film_percent": 60, "width_of_hyperbolic_range_eV": 0.0, "absorption_of_a_small_sphere_in_water_um2_per_um3": {"400 to 700 nm": 4.1, "700 to 1350 nm": 2.9}, "mean_interband_ε2_from_800_to_2500_nm": 4.2}, "structure": {"cell": {"a": 3.908, "c": 4.402}, "sites": [["La", "1a", 0, 0, 0], ["W", "1b", 0.5, 0.5, 0.4649], ["N", "1b", 0.5, 0.5, 0.8723], ["N", "2c", 0.5, 0, 0.3683]], "relaxed_in": "r²SCAN", "starting_structure": "a calculated one from the Materials Project"}, "ground_state": {"method": "r²SCAN", "program": "dft", "energy_above_hull_meV_per_atom": 18, "magnetic_order": "none"}, "notes_on_the_results": {"notes": ["In this method it is a semimetal, whose few free carriers depend on how the Fermi level is smeared. Their plasma energy comes out about 1.2 eV (1.5 across c and 0.1 along c), which is too rough to count as a value, and the plasmon gets none either.", "Up to 8 eV, the mean ε₂ of the transitions between bands has local peaks of 5.0 at 1.1 eV, 14 at 4.0 eV and 9.1 at 5.6 eV. It first reaches 1 at 0.34 eV.", "The absorption of a small sphere of it in water has no strong, clear peak between 0.5 and 5 eV, but rises to 43 μm² per μm³ by 5 eV. The sphere's plasmon needs ε₁ near −3.5 and a small ε₂.", "From 7.65 eV to 8 eV, the highest that is looked at, ε₁ is negative for one polarisation and positive for another. But to count as hyperbolic it has to be larger in size than ε₂ in both, and no such range is 0.05 eV wide. Within that stretch it comes nearest at 7.99 eV, where ε is 2.1 + 6.2i across c and −2.3 + 11i along c.", "The remaining notes are on the crystal's structure and ground state.", "The crystal lies 18 meV per atom above another structure of this formula, one from the Materials Project in space group R3c.", "The ground state's bands, in r²SCAN, touch or overlap only slightly, and that functional can close a real gap."]}, "run_times": {"this_property": ["r²SCAN single point with independent-particle optics (5 atoms, 864 k-points, 60 bands, k·p interpolation between the k-points): 53 s on 4 vCPUs (Intel Xeon)."]}}